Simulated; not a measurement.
{"formula": "BaCaCrF7", "space_group": "P2/c", "property": "shifts of the vibrations at Γ with pressure", "method": {"name": "harmonic modes at Γ, from force constants by displacements in r²SCAN+U, in cells with 2% less and more volume, with the shape and atoms relaxed, in the same magnetic order", "program": "The DFT code, with our own scripts for the modes and their slopes", "known_error": "We haven't tested a magnet's slopes against measurement, but in 14 insulators without moments, half of 62 measured slopes, all under 10 cm⁻¹ per GPa, were met within 0.4."}, "notes": ["A Grüneisen parameter is −d ln ν/d ln V, and a slope is that times the frequency over the bulk modulus, both at zero pressure and 0 K.", "Under 50 cm⁻¹ neither a Grüneisen parameter nor a slope counts as a value, since a small error in the forces can change them much.", "In our tests, two codes' Grüneisen parameters differed by up to 0.15 for lines above 170 cm⁻¹, and mostly by up to 0.4 for those from 90 to 150, and none under 90 was compared. For a line near 90 cm⁻¹ that pressure softens fast, they were −5.9 and −4.4.", "Polar modes are taken at their transverse frequencies.", "The cell's angles change too, so the axes' changes needn't add up to the volume's.", "The remaining notes are on the crystal's structure and ground state.", "In our tests on five chlorides and bromides, the gap in r²SCAN with a U was up to 1.5 eV too narrow. We have tested no fluoride, whose gap may be several eV too narrow.", "r²SCAN+U can choose the wrong magnetic order, or give one to a crystal that really has none."], "caution": "The crystal's structure or ground state is in some doubt; see the notes after the results.", "values": {"highest_mode_slope_cm-1_per_GPa": 7.0, "highest_mode_gruneisen_parameter": 0.73, "least_gruneisen_parameter_of_modes_from_50_cm-1": -0.3, "modes": [{"frequency_cm-1": 38, "symmetry": "Ag", "allowed_in": "Raman", "gruneisen_parameter": null, "slope_cm-1_per_GPa": null, "kinetic_energy_and_motion": "F 47%, Ba 19%, Cr 17%"}, {"frequency_cm-1": 40, "symmetry": "Bg", "allowed_in": "Raman", "gruneisen_parameter": null, "slope_cm-1_per_GPa": null, "kinetic_energy_and_motion": "F 49%, Ca 19%, Cr 17%"}, {"frequency_cm-1": 42, "symmetry": "Au", "allowed_in": "infrared", "gruneisen_parameter": null, "slope_cm-1_per_GPa": null, "kinetic_energy_and_motion": "Ba 67%, F 25%"}, {"frequency_cm-1": 42, "symmetry": "Bu", "allowed_in": "infrared", "gruneisen_parameter": null, "slope_cm-1_per_GPa": null, "kinetic_energy_and_motion": "Ba 67%, F 25%"}, {"frequency_cm-1": 62, "symmetry": "Bg", "allowed_in": "Raman", "gruneisen_parameter": 2.9, "slope_cm-1_per_GPa": 2.8, "kinetic_energy_and_motion": "Ba 48%, F 44%"}, {"frequency_cm-1": 70, "symmetry": "Ag", "allowed_in": "Raman", "gruneisen_parameter": 2.2, "slope_cm-1_per_GPa": 2.4, "kinetic_energy_and_motion": "Ba 60%, F 35%"}, {"frequency_cm-1": 73, "symmetry": "Bu", "allowed_in": "infrared", "gruneisen_parameter": 1.8, "slope_cm-1_per_GPa": 2.0, "kinetic_energy_and_motion": "F 56%, Ba 26%"}, {"frequency_cm-1": 74, "symmetry": "Ag", "allowed_in": "Raman", "gruneisen_parameter": -0.3, "slope_cm-1_per_GPa": -0.4, "kinetic_energy_and_motion": "F 76%, Ba 22%; turns CrF₆ groups"}, {"frequency_cm-1": 74, "symmetry": "Bg", "allowed_in": "Raman", "gruneisen_parameter": -0.3, "slope_cm-1_per_GPa": -0.3, "kinetic_energy_and_motion": "F 61%, Ba 38%"}, {"frequency_cm-1": 74, "symmetry": "Au", "allowed_in": "infrared", "gruneisen_parameter": 1.6, "slope_cm-1_per_GPa": 1.9, "kinetic_energy_and_motion": "F 45%, Ba 36%"}, {"frequency_cm-1": 78, "symmetry": "Bu", "allowed_in": "infrared", "gruneisen_parameter": 1.4, "slope_cm-1_per_GPa": 1.6, "kinetic_energy_and_motion": "F 82%, Ba 15%; turns CrF₆ groups"}, {"frequency_cm-1": 79, "symmetry": "Au", "allowed_in": "infrared", "gruneisen_parameter": 1.5, "slope_cm-1_per_GPa": 1.8, "kinetic_energy_and_motion": "F 92%; turns CrF₆ groups"}, {"frequency_cm-1": 81, "symmetry": "Ag", "allowed_in": "Raman", "gruneisen_parameter": 1.7, "slope_cm-1_per_GPa": 2.2, "kinetic_energy_and_motion": "F 47%, Ba 38%"}, {"frequency_cm-1": 83, "symmetry": "Bg", "allowed_in": "Raman", "gruneisen_parameter": 1.7, "slope_cm-1_per_GPa": 2.2, "kinetic_energy_and_motion": "F 53%, Ba 36%"}, {"frequency_cm-1": 88, "symmetry": "Bg", "allowed_in": "Raman", "gruneisen_parameter": 2.4, "slope_cm-1_per_GPa": 3.2, "kinetic_energy_and_motion": "Ba 55%, F 28%"}, {"frequency_cm-1": 90, "symmetry": "Au", "allowed_in": "infrared", "gruneisen_parameter": 1.4, "slope_cm-1_per_GPa": 1.9, "kinetic_energy_and_motion": "Ba 64%, F 27%"}, {"frequency_cm-1": 97, "symmetry": "Ag", "allowed_in": "Raman", "gruneisen_parameter": 1.8, "slope_cm-1_per_GPa": 2.6, "kinetic_energy_and_motion": "Ba 85%"}, {"frequency_cm-1": 109, "symmetry": "Bg", "allowed_in": "Raman", "gruneisen_parameter": 1.2, "slope_cm-1_per_GPa": 2.1, "kinetic_energy_and_motion": "Ba 39%, F 37%, Cr 15%"}, {"frequency_cm-1": 112, "symmetry": "Bu", "allowed_in": "infrared", "gruneisen_parameter": 1.5, "slope_cm-1_per_GPa": 2.6, "kinetic_energy_and_motion": "F 59%, Ba 30%"}, {"frequency_cm-1": 119, "symmetry": "Bu", "allowed_in": "infrared", "gruneisen_parameter": 2.8, "slope_cm-1_per_GPa": 5.1, "kinetic_energy_and_motion": "F 46%, Ba 41%"}, {"frequency_cm-1": 120, "symmetry": "Bg", "allowed_in": "Raman", "gruneisen_parameter": 2.1, "slope_cm-1_per_GPa": 4.0, "kinetic_energy_and_motion": "F 53%, Ba 37%"}, {"frequency_cm-1": 121, "symmetry": "Ag", "allowed_in": "Raman", "gruneisen_parameter": 2.4, "slope_cm-1_per_GPa": 4.5, "kinetic_energy_and_motion": "F 50%, Ba 38%"}, {"frequency_cm-1": 121, "symmetry": "Au", "allowed_in": "infrared", "gruneisen_parameter": 2.0, "slope_cm-1_per_GPa": 3.8, "kinetic_energy_and_motion": "F 46%, Ba 36%"}, {"frequency_cm-1": 127, "symmetry": "Bg", "allowed_in": "Raman", "gruneisen_parameter": 2.1, "slope_cm-1_per_GPa": 4.1, "kinetic_energy_and_motion": "F 75%; turns CrF₆ groups"}, {"frequency_cm-1": 128, "symmetry": "Ag", "allowed_in": "Raman", "gruneisen_parameter": 2.0, "slope_cm-1_per_GPa": 3.9, "kinetic_energy_and_motion": "F 81%; turns CrF₆ groups"}, {"frequency_cm-1": 129, "symmetry": "Au", "allowed_in": "infrared", "gruneisen_parameter": 2.4, "slope_cm-1_per_GPa": 4.9, "kinetic_energy_and_motion": "F 81%; turns CrF₆ groups"}, {"frequency_cm-1": 134, "symmetry": "Ag", "allowed_in": "Raman", "gruneisen_parameter": 3.7, "slope_cm-1_per_GPa": 7.6, "kinetic_energy_and_motion": "F 73%"}, {"frequency_cm-1": 134, "symmetry": "Bu", "allowed_in": "infrared", "gruneisen_parameter": 2.1, "slope_cm-1_per_GPa": 4.3, "kinetic_energy_and_motion": "F 68%, Ba 19%"}, {"frequency_cm-1": 136, "symmetry": "Bg", "allowed_in": "Raman", "gruneisen_parameter": 3.3, "slope_cm-1_per_GPa": 6.9, "kinetic_energy_and_motion": "F 79%"}, {"frequency_cm-1": 143, "symmetry": "Au", "allowed_in": "infrared", "gruneisen_parameter": 3.3, "slope_cm-1_per_GPa": 7.2, "kinetic_energy_and_motion": "F 78%"}, {"frequency_cm-1": 146, "symmetry": "Bu", "allowed_in": "infrared", "gruneisen_parameter": 3.4, "slope_cm-1_per_GPa": 7.6, "kinetic_energy_and_motion": "F 78%; turns CrF₆ groups"}, {"frequency_cm-1": 148, "symmetry": "Bu", "allowed_in": "infrared", "gruneisen_parameter": 0.6, "slope_cm-1_per_GPa": 1.3, "kinetic_energy_and_motion": "F 82%"}, {"frequency_cm-1": 151, "symmetry": "Ag", "allowed_in": "Raman", "gruneisen_parameter": 1.9, "slope_cm-1_per_GPa": 4.4, "kinetic_energy_and_motion": "F 72%, Cr 19%; shifts CrF₆ groups"}, {"frequency_cm-1": 151, "symmetry": "Bg", "allowed_in": "Raman", "gruneisen_parameter": 0.7, "slope_cm-1_per_GPa": 1.7, "kinetic_energy_and_motion": "F 76%"}, {"frequency_cm-1": 155, "symmetry": "Au", "allowed_in": "infrared", "gruneisen_parameter": 1.4, "slope_cm-1_per_GPa": 3.5, "kinetic_energy_and_motion": "F 75%"}, {"frequency_cm-1": 168, "symmetry": "Bg", "allowed_in": "Raman", "gruneisen_parameter": 1.4, "slope_cm-1_per_GPa": 3.7, "kinetic_energy_and_motion": "Ca 63%, F 34%"}, {"frequency_cm-1": 169, "symmetry": "Bu", "allowed_in": "infrared", "gruneisen_parameter": 1.5, "slope_cm-1_per_GPa": 3.9, "kinetic_energy_and_motion": "Ca 62%, F 35%"}, {"frequency_cm-1": 170, "symmetry": "Ag", "allowed_in": "Raman", "gruneisen_parameter": 0.82, "slope_cm-1_per_GPa": 2.2, "kinetic_energy_and_motion": "F 75%, Cr 22%"}, {"frequency_cm-1": 171, "symmetry": "Au", "allowed_in": "infrared", "gruneisen_parameter": 0.59, "slope_cm-1_per_GPa": 1.6, "kinetic_energy_and_motion": "F 72%, Cr 19%"}, {"frequency_cm-1": 182, "symmetry": "Bu", "allowed_in": "infrared", "gruneisen_parameter": 1.56, "slope_cm-1_per_GPa": 4.4, "kinetic_energy_and_motion": "Ca 47%, F 47%"}, {"frequency_cm-1": 186, "symmetry": "Bg", "allowed_in": "Raman", "gruneisen_parameter": 1.55, "slope_cm-1_per_GPa": 4.5, "kinetic_energy_and_motion": "F 49%, Ca 42%"}, {"frequency_cm-1": 187, "symmetry": "Au", "allowed_in": "infrared", "gruneisen_parameter": 1.28, "slope_cm-1_per_GPa": 3.7, "kinetic_energy_and_motion": "F 65%, Ca 31%"}, {"frequency_cm-1": 188, "symmetry": "Ag", "allowed_in": "Raman", "gruneisen_parameter": 1.32, "slope_cm-1_per_GPa": 3.8, "kinetic_energy_and_motion": "F 65%, Ca 31%"}, {"frequency_cm-1": 215, "symmetry": "Bu", "allowed_in": "infrared", "gruneisen_parameter": 1.06, "slope_cm-1_per_GPa": 3.5, "kinetic_energy_and_motion": "F 95%; bends CrF₆ groups"}, {"frequency_cm-1": 217, "symmetry": "Au", "allowed_in": "infrared", "gruneisen_parameter": 0.88, "slope_cm-1_per_GPa": 2.9, "kinetic_energy_and_motion": "F 95%; bends CrF₆ groups"}, {"frequency_cm-1": 220, "symmetry": "Bu", "allowed_in": "infrared", "gruneisen_parameter": 0.98, "slope_cm-1_per_GPa": 3.3, "kinetic_energy_and_motion": "F 86%; bends CrF₆ groups"}, {"frequency_cm-1": 220, "symmetry": "Bg", "allowed_in": "Raman", "gruneisen_parameter": 1.28, "slope_cm-1_per_GPa": 4.4, "kinetic_energy_and_motion": "F 87%; bends CrF₆ groups"}, {"frequency_cm-1": 223, "symmetry": "Au", "allowed_in": "infrared", "gruneisen_parameter": 1.04, "slope_cm-1_per_GPa": 3.6, "kinetic_energy_and_motion": "F 79%; bends CrF₆ groups"}, {"frequency_cm-1": 223, "symmetry": "Ag", "allowed_in": "Raman", "gruneisen_parameter": 1.36, "slope_cm-1_per_GPa": 4.7, "kinetic_energy_and_motion": "F 88%; bends CrF₆ groups"}, {"frequency_cm-1": 225, "symmetry": "Bg", "allowed_in": "Raman", "gruneisen_parameter": 0.86, "slope_cm-1_per_GPa": 3.0, "kinetic_energy_and_motion": "F 88%; bends CrF₆ groups"}, {"frequency_cm-1": 225, "symmetry": "Bu", "allowed_in": "infrared", "gruneisen_parameter": 1.27, "slope_cm-1_per_GPa": 4.4, "kinetic_energy_and_motion": "Ca 54%, F 42%"}, {"frequency_cm-1": 226, "symmetry": "Ag", "allowed_in": "Raman", "gruneisen_parameter": 0.5, "slope_cm-1_per_GPa": 1.8, "kinetic_energy_and_motion": "F 94%; bends CrF₆ groups"}, {"frequency_cm-1": 228, "symmetry": "Au", "allowed_in": "infrared", "gruneisen_parameter": 1.24, "slope_cm-1_per_GPa": 4.4, "kinetic_energy_and_motion": "F 92%; bends CrF₆ groups"}, {"frequency_cm-1": 229, "symmetry": "Ag", "allowed_in": "Raman", "gruneisen_parameter": 1.16, "slope_cm-1_per_GPa": 4.1, "kinetic_energy_and_motion": "F 90%; bends CrF₆ groups"}, {"frequency_cm-1": 229, "symmetry": "Bg", "allowed_in": "Raman", "gruneisen_parameter": 1.34, "slope_cm-1_per_GPa": 4.8, "kinetic_energy_and_motion": "F 83%, Ca 16%; bends CrF₆ groups"}, {"frequency_cm-1": 231, "symmetry": "Bu", "allowed_in": "infrared", "gruneisen_parameter": 1.38, "slope_cm-1_per_GPa": 4.9, "kinetic_energy_and_motion": "F 92%; bends CrF₆ groups"}, {"frequency_cm-1": 233, "symmetry": "Bg", "allowed_in": "Raman", "gruneisen_parameter": 1.35, "slope_cm-1_per_GPa": 4.8, "kinetic_energy_and_motion": "F 68%, Ca 23%"}, {"frequency_cm-1": 243, "symmetry": "Bu", "allowed_in": "infrared", "gruneisen_parameter": 1.1, "slope_cm-1_per_GPa": 4.1, "kinetic_energy_and_motion": "Ca 64%, F 33%"}, {"frequency_cm-1": 247, "symmetry": "Ag", "allowed_in": "Raman", "gruneisen_parameter": 1.07, "slope_cm-1_per_GPa": 4.1, "kinetic_energy_and_motion": "Ca 67%, F 28%"}, {"frequency_cm-1": 249, "symmetry": "Bg", "allowed_in": "Raman", "gruneisen_parameter": 0.92, "slope_cm-1_per_GPa": 3.5, "kinetic_energy_and_motion": "Ca 66%, F 29%"}, {"frequency_cm-1": 249, "symmetry": "Au", "allowed_in": "infrared", "gruneisen_parameter": 1.1, "slope_cm-1_per_GPa": 4.2, "kinetic_energy_and_motion": "Ca 66%, F 23%"}, {"frequency_cm-1": 264, "symmetry": "Bu", "allowed_in": "infrared", "gruneisen_parameter": 0.99, "slope_cm-1_per_GPa": 4.0, "kinetic_energy_and_motion": "F 88%; bends CrF₆ groups"}, {"frequency_cm-1": 268, "symmetry": "Bg", "allowed_in": "Raman", "gruneisen_parameter": 0.8, "slope_cm-1_per_GPa": 3.3, "kinetic_energy_and_motion": "F 91%; bends CrF₆ groups"}, {"frequency_cm-1": 271, "symmetry": "Au", "allowed_in": "infrared", "gruneisen_parameter": 0.96, "slope_cm-1_per_GPa": 4.0, "kinetic_energy_and_motion": "F 89%; bends CrF₆ groups"}, {"frequency_cm-1": 271, "symmetry": "Ag", "allowed_in": "Raman", "gruneisen_parameter": 0.84, "slope_cm-1_per_GPa": 3.5, "kinetic_energy_and_motion": "F 88%; bends CrF₆ groups"}, {"frequency_cm-1": 275, "symmetry": "Bu", "allowed_in": "infrared", "gruneisen_parameter": 0.91, "slope_cm-1_per_GPa": 3.9, "kinetic_energy_and_motion": "F 91%; bends CrF₆ groups"}, {"frequency_cm-1": 277, "symmetry": "Au", "allowed_in": "infrared", "gruneisen_parameter": 0.88, "slope_cm-1_per_GPa": 3.8, "kinetic_energy_and_motion": "F 89%; bends CrF₆ groups"}, {"frequency_cm-1": 281, "symmetry": "Bg", "allowed_in": "Raman", "gruneisen_parameter": 1.14, "slope_cm-1_per_GPa": 4.9, "kinetic_energy_and_motion": "F 94%; bends CrF₆ groups"}, {"frequency_cm-1": 283, "symmetry": "Ag", "allowed_in": "Raman", "gruneisen_parameter": 1.04, "slope_cm-1_per_GPa": 4.6, "kinetic_energy_and_motion": "F 94%; bends CrF₆ groups"}, {"frequency_cm-1": 295, "symmetry": "Au", "allowed_in": "infrared", "gruneisen_parameter": 0.89, "slope_cm-1_per_GPa": 4.1, "kinetic_energy_and_motion": "F 86%; bends CrF₆ groups"}, {"frequency_cm-1": 296, "symmetry": "Ag", "allowed_in": "Raman", "gruneisen_parameter": 0.88, "slope_cm-1_per_GPa": 4.0, "kinetic_energy_and_motion": "F 83%; bends CrF₆ groups"}, {"frequency_cm-1": 297, "symmetry": "Bu", "allowed_in": "infrared", "gruneisen_parameter": 1.19, "slope_cm-1_per_GPa": 5.5, "kinetic_energy_and_motion": "F 79%; bends CrF₆ groups"}, {"frequency_cm-1": 299, "symmetry": "Bg", "allowed_in": "Raman", "gruneisen_parameter": 1.2, "slope_cm-1_per_GPa": 5.6, "kinetic_energy_and_motion": "F 81%; bends CrF₆ groups"}, {"frequency_cm-1": 304, "symmetry": "Ag", "allowed_in": "Raman", "gruneisen_parameter": 0.92, "slope_cm-1_per_GPa": 4.3, "kinetic_energy_and_motion": "F 89%; bends CrF₆ groups"}, {"frequency_cm-1": 311, "symmetry": "Au", "allowed_in": "infrared", "gruneisen_parameter": 1.21, "slope_cm-1_per_GPa": 5.8, "kinetic_energy_and_motion": "F 90%; bends CrF₆ groups"}, {"frequency_cm-1": 312, "symmetry": "Bu", "allowed_in": "infrared", "gruneisen_parameter": 1.03, "slope_cm-1_per_GPa": 5.0, "kinetic_energy_and_motion": "F 90%; bends CrF₆ groups"}, {"frequency_cm-1": 314, "symmetry": "Bg", "allowed_in": "Raman", "gruneisen_parameter": 0.9, "slope_cm-1_per_GPa": 4.4, "kinetic_energy_and_motion": "F 88%; bends CrF₆ groups"}, {"frequency_cm-1": 316, "symmetry": "Ag", "allowed_in": "Raman", "gruneisen_parameter": 1.35, "slope_cm-1_per_GPa": 6.6, "kinetic_energy_and_motion": "F 86%; bends CrF₆ groups"}, {"frequency_cm-1": 317, "symmetry": "Au", "allowed_in": "infrared", "gruneisen_parameter": 1.37, "slope_cm-1_per_GPa": 6.7, "kinetic_energy_and_motion": "F 82%; bends CrF₆ groups"}, {"frequency_cm-1": 317, "symmetry": "Bu", "allowed_in": "infrared", "gruneisen_parameter": 0.75, "slope_cm-1_per_GPa": 3.7, "kinetic_energy_and_motion": "F 79%, Cr 17%; bends CrF₆ groups"}, {"frequency_cm-1": 317, "symmetry": "Bg", "allowed_in": "Raman", "gruneisen_parameter": 1.04, "slope_cm-1_per_GPa": 5.1, "kinetic_energy_and_motion": "F 71%, Ca 16%; bends CrF₆ groups"}, {"frequency_cm-1": 323, "symmetry": "Bu", "allowed_in": "infrared", "gruneisen_parameter": 0.92, "slope_cm-1_per_GPa": 4.6, "kinetic_energy_and_motion": "F 70%, Cr 17%; bends CrF₆ groups"}, {"frequency_cm-1": 326, "symmetry": "Ag", "allowed_in": "Raman", "gruneisen_parameter": 0.91, "slope_cm-1_per_GPa": 4.6, "kinetic_energy_and_motion": "F 80%; bends CrF₆ groups"}, {"frequency_cm-1": 328, "symmetry": "Bg", "allowed_in": "Raman", "gruneisen_parameter": 0.64, "slope_cm-1_per_GPa": 3.2, "kinetic_energy_and_motion": "F 81%, Cr 16%; bends CrF₆ groups"}, {"frequency_cm-1": 338, "symmetry": "Au", "allowed_in": "infrared", "gruneisen_parameter": 0.69, "slope_cm-1_per_GPa": 3.6, "kinetic_energy_and_motion": "F 89%; bends CrF₆ groups"}, {"frequency_cm-1": 344, "symmetry": "Ag", "allowed_in": "Raman", "gruneisen_parameter": 1.16, "slope_cm-1_per_GPa": 6.2, "kinetic_energy_and_motion": "F 88%"}, {"frequency_cm-1": 346, "symmetry": "Au", "allowed_in": "infrared", "gruneisen_parameter": 1.17, "slope_cm-1_per_GPa": 6.2, "kinetic_energy_and_motion": "F 85%"}, {"frequency_cm-1": 348, "symmetry": "Bg", "allowed_in": "Raman", "gruneisen_parameter": 1.77, "slope_cm-1_per_GPa": 9.6, "kinetic_energy_and_motion": "F 82%, Ca 18%"}, {"frequency_cm-1": 348, "symmetry": "Bu", "allowed_in": "infrared", "gruneisen_parameter": 1.75, "slope_cm-1_per_GPa": 9.4, "kinetic_energy_and_motion": "F 82%, Ca 17%"}, {"frequency_cm-1": 381, "symmetry": "Bu", "allowed_in": "infrared", "gruneisen_parameter": 1.11, "slope_cm-1_per_GPa": 6.5, "kinetic_energy_and_motion": "F 65%, Ca 34%"}, {"frequency_cm-1": 382, "symmetry": "Ag", "allowed_in": "Raman", "gruneisen_parameter": 1.17, "slope_cm-1_per_GPa": 6.9, "kinetic_energy_and_motion": "F 93%"}, {"frequency_cm-1": 382, "symmetry": "Au", "allowed_in": "infrared", "gruneisen_parameter": 1.17, "slope_cm-1_per_GPa": 6.9, "kinetic_energy_and_motion": "F 93%"}, {"frequency_cm-1": 406, "symmetry": "Bg", "allowed_in": "Raman", "gruneisen_parameter": 1.09, "slope_cm-1_per_GPa": 6.8, "kinetic_energy_and_motion": "F 58%, Ca 39%"}, {"frequency_cm-1": 428, "symmetry": "Au", "allowed_in": "infrared", "gruneisen_parameter": 0.63, "slope_cm-1_per_GPa": 4.2, "kinetic_energy_and_motion": "F 95%; stretches Cr–F antisymmetrically"}, {"frequency_cm-1": 432, "symmetry": "Ag", "allowed_in": "Raman", "gruneisen_parameter": 0.66, "slope_cm-1_per_GPa": 4.4, "kinetic_energy_and_motion": "F 91%; stretches Cr–F antisymmetrically"}, {"frequency_cm-1": 433, "symmetry": "Bu", "allowed_in": "infrared", "gruneisen_parameter": 0.62, "slope_cm-1_per_GPa": 4.2, "kinetic_energy_and_motion": "F 95%; stretches Cr–F antisymmetrically"}, {"frequency_cm-1": 439, "symmetry": "Bg", "allowed_in": "Raman", "gruneisen_parameter": 0.69, "slope_cm-1_per_GPa": 4.7, "kinetic_energy_and_motion": "F 92%; stretches Cr–F antisymmetrically"}, {"frequency_cm-1": 450, "symmetry": "Bg", "allowed_in": "Raman", "gruneisen_parameter": 0.73, "slope_cm-1_per_GPa": 5.1, "kinetic_energy_and_motion": "F 99%; stretches Cr–F antisymmetrically"}, {"frequency_cm-1": 452, "symmetry": "Ag", "allowed_in": "Raman", "gruneisen_parameter": 0.73, "slope_cm-1_per_GPa": 5.1, "kinetic_energy_and_motion": "F 99%; stretches Cr–F antisymmetrically"}, {"frequency_cm-1": 457, "symmetry": "Bu", "allowed_in": "infrared", "gruneisen_parameter": 0.83, "slope_cm-1_per_GPa": 5.8, "kinetic_energy_and_motion": "F 100%; stretches Cr–F antisymmetrically"}, {"frequency_cm-1": 459, "symmetry": "Au", "allowed_in": "infrared", "gruneisen_parameter": 0.82, "slope_cm-1_per_GPa": 5.8, "kinetic_energy_and_motion": "F 100%; stretches Cr–F antisymmetrically"}, {"frequency_cm-1": 515, "symmetry": "Bu", "allowed_in": "infrared", "gruneisen_parameter": 0.57, "slope_cm-1_per_GPa": 4.5, "kinetic_energy_and_motion": "F 57%, Cr 42%; stretches Cr–F antisymmetrically"}, {"frequency_cm-1": 517, "symmetry": "Au", "allowed_in": "infrared", "gruneisen_parameter": 0.54, "slope_cm-1_per_GPa": 4.3, "kinetic_energy_and_motion": "F 65%, Cr 35%; stretches Cr–F antisymmetrically"}, {"frequency_cm-1": 522, "symmetry": "Bu", "allowed_in": "infrared", "gruneisen_parameter": 0.75, "slope_cm-1_per_GPa": 6.1, "kinetic_energy_and_motion": "F 78%, Cr 22%; stretches Cr–F"}, {"frequency_cm-1": 523, "symmetry": "Ag", "allowed_in": "Raman", "gruneisen_parameter": 0.65, "slope_cm-1_per_GPa": 5.3, "kinetic_energy_and_motion": "F 61%, Cr 39%; stretches Cr–F antisymmetrically"}, {"frequency_cm-1": 524, "symmetry": "Bg", "allowed_in": "Raman", "gruneisen_parameter": 0.61, "slope_cm-1_per_GPa": 5.0, "kinetic_energy_and_motion": "F 58%, Cr 42%; stretches Cr–F antisymmetrically"}, {"frequency_cm-1": 527, "symmetry": "Bg", "allowed_in": "Raman", "gruneisen_parameter": 0.58, "slope_cm-1_per_GPa": 4.7, "kinetic_energy_and_motion": "F 73%, Cr 26%; stretches Cr–F"}, {"frequency_cm-1": 528, "symmetry": "Ag", "allowed_in": "Raman", "gruneisen_parameter": 0.53, "slope_cm-1_per_GPa": 4.3, "kinetic_energy_and_motion": "F 72%, Cr 28%; stretches Cr–F"}, {"frequency_cm-1": 530, "symmetry": "Au", "allowed_in": "infrared", "gruneisen_parameter": 0.66, "slope_cm-1_per_GPa": 5.4, "kinetic_energy_and_motion": "F 56%, Cr 43%; stretches Cr–F antisymmetrically"}, {"frequency_cm-1": 531, "symmetry": "Bu", "allowed_in": "infrared", "gruneisen_parameter": 0.67, "slope_cm-1_per_GPa": 5.5, "kinetic_energy_and_motion": "F 57%, Cr 43%; stretches Cr–F antisymmetrically"}, {"frequency_cm-1": 547, "symmetry": "Au", "allowed_in": "infrared", "gruneisen_parameter": 0.73, "slope_cm-1_per_GPa": 6.2, "kinetic_energy_and_motion": "F 90%; stretches Cr–F"}, {"frequency_cm-1": 554, "symmetry": "Ag", "allowed_in": "Raman", "gruneisen_parameter": 0.8, "slope_cm-1_per_GPa": 6.9, "kinetic_energy_and_motion": "F 79%, Cr 21%; stretches Cr–F"}, {"frequency_cm-1": 560, "symmetry": "Bg", "allowed_in": "Raman", "gruneisen_parameter": 0.82, "slope_cm-1_per_GPa": 7.1, "kinetic_energy_and_motion": "F 78%, Cr 19%; stretches Cr–F"}, {"frequency_cm-1": 571, "symmetry": "Bu", "allowed_in": "infrared", "gruneisen_parameter": 0.72, "slope_cm-1_per_GPa": 6.4, "kinetic_energy_and_motion": "F 74%, Cr 25%; stretches Cr–F"}, {"frequency_cm-1": 612, "symmetry": "Au", "allowed_in": "infrared", "gruneisen_parameter": 0.64, "slope_cm-1_per_GPa": 6.0, "kinetic_energy_and_motion": "F 57%, Cr 42%; stretches Cr–F antisymmetrically"}, {"frequency_cm-1": 618, "symmetry": "Ag", "allowed_in": "Raman", "gruneisen_parameter": 0.72, "slope_cm-1_per_GPa": 6.9, "kinetic_energy_and_motion": "F 62%, Cr 38%; stretches Cr–F antisymmetrically"}, {"frequency_cm-1": 619, "symmetry": "Bg", "allowed_in": "Raman", "gruneisen_parameter": 0.73, "slope_cm-1_per_GPa": 7.0, "kinetic_energy_and_motion": "F 61%, Cr 37%; stretches Cr–F antisymmetrically"}], "bulk_modulus_GPa": 65, "percent_change_of_axes_for_1_percent_of_volume": {"a": 0.34, "b": 0.4, "c": 0.26}}, "structure": {"cell": {"a": 5.409, "b": 5.429, "c": 19.609, "beta": 103.84}, "sites": [["Ba", "4g", 0.1825, 0.2413, 0.4316], ["Ca", "2e", 0, 0.6746, 0.25], ["Ca", "2f", 0.5, 0.2062, 0.25], ["Cr", "4g", 0.3159, 0.2238, 0.6195], ["F", "4g", 0.0055, 0.2845, 0.9436], ["F", "4g", 0.1487, 0.0235, 0.6774], ["F", "4g", 0.2352, 0.3699, 0.3093], ["F", "4g", 0.2502, 0.4973, 0.675], ["F", "4g", 0.3417, 0.0563, 0.0632], ["F", "4g", 0.3733, 0.1307, 0.8155], ["F", "4g", 0.4683, 0.4091, 0.5605]], "relaxed_in": "r²SCAN+U (U = 1 eV on Cr)", "starting_structure": "a calculated one from the Materials Project"}, "ground_state": {"method": "r²SCAN+U", "program": "dft", "energy_above_hull_meV_per_atom": 2, "magnetic_order": "ferromagnetic", "kind_of_order_is_decided_in_this_method": false}, "notes_on_the_results": {"notes": ["A separate calculation of its harmonic spectrum, by frozen waves, found no imaginary mode at its own wavevectors.", "The remaining notes are on the crystal's structure and ground state.", "The magnetic order is undecided, since the lowest states are too close to rank with confidence.", "The gap depends on the order: in r²SCAN+U and on the same k-points, another state, with opposed spins and no net moment, has a gap that is 0.07 eV wider."]}, "run_times": {"this_property": ["r²SCAN+U relaxation in a fixed cell, 7 runs (40 atoms, 72 k-points, spin-polarised): from 71 s (3 steps) to 1.8 min (5 steps) on 16 vCPUs (AMD EPYC), summing to 11 min.", "r²SCAN+U finite-difference Γ-point phonons with their ground state, 3 runs (40 atoms, 18 k-points, spin-polarised): 9.2 to 27 min each on 16 vCPUs, summing to 47 min.", "Together these used 15 vCPU-hours."]}}